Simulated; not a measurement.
{"formula": "KZr(HPO4)(PO4)", "space_group": "P2/c", "property": "point defect", "of": {"defect": "F on O's site", "site": ["O", "4g", 0.2548, 0.2913, 0.2142]}, "method": {"name": "r²SCAN supercell at one k-point, searched from several starting structures in PBEsol, corrected for its size, and set against HSE06's band edges", "program": "VASP 6.6.1, with our DFT code for the band edges and the permittivity, and pydefect 0.10.1 for the correction"}, "notes": ["The remaining notes are on the crystal's structure and ground state.", "The gap in r²SCAN is typically 20 to 30% too narrow, by our tests."], "caution": "Some of these results are doubtful; see the notes after them.", "structure": {"cell": {"a": 9.278, "b": 5.382, "c": 16.589, "beta": 114.28}, "sites": [["K", "2e", 0, 0.0244, 0.25], ["K", "2f", 0.5, 0.9381, 0.25], ["Zr", "4g", 0.2527, 0.2256, 0.4982], ["H", "4g", 0.2528, 0.4634, 0.2425], ["P", "4g", 0.1627, 0.2733, 0.111], ["P", "4g", 0.3347, 0.2747, 0.8847], ["O", "4g", 0.0126, 0.2408, 0.4098], ["O", "4g", 0.1942, 0.4925, 0.5698], ["O", "4g", 0.2263, 0.0418, 0.0839], ["O", "4g", 0.254, 0.296, 0.7846], ["O", "4g", 0.2548, 0.2913, 0.2142], ["O", "4g", 0.2639, 0.0554, 0.9161], ["O", "4g", 0.3126, 0.4857, 0.4285], ["O", "4g", 0.4874, 0.2223, 0.5865]], "relaxed_in": "r²SCAN", "starting_structure": "a calculated one from the Materials Project"}, "values": {"host_band_gap_eV": 6.18, "stable_charges": [1, -1], "transition_levels": [{"charges": "+1/-1", "above_valence_band_eV": 4.65, "below_conduction_band_eV": 1.52}], "formation_energy_with_fermi_level_at_valence_band_top_eV": {"+1": -2.58, "-1": 6.73}, "formation_energy_with_fermi_level_in_mid_gap_eV": 0.51, "growth_for_these_energies": {"favours_the_defect": "most", "chemical_potentials_from_elements_at_0_K_eV": {"F": -3.05, "O": -2.06}, "in_equilibrium_with": ["the phases into which the crystal would decompose, in its place", "H₂ gas at 1000 K and 1 bar", "solid KH₂PO₄ from the Materials Project", "solid KHPO₃F from the Materials Project"]}}, "ground_state": {"method": "r²SCAN", "program": "our DFT code", "energy_above_hull_meV_per_atom": 5, "magnetic_order": "none"}, "notes_on_the_results": {"notes": ["Charges from +1 to −1 were calculated, in a supercell of 104 atoms whose images lie 10.7 Å apart. There, at one mean-value k-point, away from Γ, VASP relaxed 13 defect structures with PBEsol, and then, with r²SCAN, the best at each charge that the defect held. A relaxation stops, often at its first step in the second functional, once it is predicted to gain under 4 meV more in the first or 8 meV in the second, and that gain is counted. One that runs out of steps may have up to 50 meV left. The size correction (after Kumagai and Oba) uses a static permittivity of 7.7 to 8.5 by axis. Of three sites it is on the one that is lowest at a charge of +1, by 0.25 and 0.32 eV in PBEsol. Its other charges were started only there, and on another site its levels may differ. Of the eight sites that O has, only three were calculated.", "Aligned by the mean electrostatic potential, HSE06's valence-band top lies 0.81 eV below r²SCAN's, and its conduction-band bottom 0.36 eV above r²SCAN's, whose gap is 5.01 eV with the supercell's settings. Unless it is said below, a deep level stays put while those edges move, so its depth changes by that edge's shift.", "The level (+1/−1) takes more than one electron at once (negative U), and there the charge 0 lies 0.31 eV higher with its electron self-trapped (and its self-interaction taken out).", "At a charge of +1, it has 1 P at 1.62 Å and 1 H at 1.72 Å, where O had 1 H at 1.04 Å and 1 P at 1.57 Å. At a charge of −1, it has 1 H at 0.99 Å, where O had 1 H at 1.04 Å and 1 P at 1.57 Å (of which 1 P is now 2.99 Å away), and lies 1.5 Å off the site, and one H atom has moved 0.8 Å off its site.", "These energies put the crystal 5 meV per atom above its competing phases of other formulas, which is within the functional's error, so it is taken as level with them, which narrows the chemical potentials' range or fixes them.", "The following capture's numbers are only for information, and aren't settled, since one of its two states is never stable. At a charge of 0 the defect can capture a hole from the valence-band top, which frees 4.96 eV. The atoms then move, by 3.1 amu^½ Å in mass-weighted distance, and give 1.20 eV to phonons, so the emission peaks at 3.76 eV. Of that relaxation, 0.36 eV is the correction for the cell's size, mostly for the ions' polarisation beyond it. The motion and its forces are only those within the cell. By the forces that set off that motion, the phonons' mean energy is 103 meV, and so the Huang–Rhys factor is 12. That makes the band 0.83 eV wide at half its height in the cold, and 0.84 eV at 300 K. The two states' parabolas cross 3.0 eV up, which is the classical barrier to capture without light. Any error in HSE06's gap passes into these energies. This capture is at the level (+1/0), 4.96 eV above the valence-band top and 1.22 eV below the conduction-band bottom. That isn't among the levels above, since the state at a charge of 0 misses being stable by 0.31 eV where it comes nearest. In that state the electron traps itself. 86% of its orbital is on one Zr. The Zr's 6 bonds to O, of 2.03 to 2.14 Å, lengthen by between 0.03 and 0.13 Å. Another bond of 1.45 Å, between one H and one O, shortens by 0.19 Å.", "With the Fermi level at the valence-band top, the formation energy is 2.38 eV at a charge of 0. By these runs that charge is never stable.", "F₂, H₂ and O₂ are taken as no richer than at 1000 K and 1 bar, and all else is at 0 K. With the Fermi level less than 2.58 eV above the valence-band top its energy is below zero, so it would form until it had pushed the Fermi level back.", "Only the nearest neighbours are listed, so longer bonds may be left out. HSE06 often makes so wide a gap too narrow, by a few tenths of an eV or, in the widest, by over 2 eV, so levels may lie further from one edge or both than is given, and one just inside the true gap may be missed. The edges' error also passes into the formation energies of charged states, and of those with a shallow or localised carrier."], "on_the_method": {"known_error": "Twenty donors' levels were 0.15 eV from measured ones on average, but the seven deeper than 0.1 eV were 0.4 off and the worst 1.4; formation energies were 0.5 eV off for Schottky and Frenkel pairs, nearly all in halides, and a like calculation of neutral oxygen vacancies was 0.8 eV off."}}, "run_times": {"this_property": ["Our DFT code, r²SCAN single point (52 atoms, 12 k-points): 11 s on 16 vCPUs (AMD EPYC).", "Our DFT code, HSE06 single point with band energies (52 atoms, 8 k-points, bands at 3 k-points): 2.7 min on 32 vCPUs (AMD EPYC).", "Our DFT code, r²SCAN single point with band energies (52 atoms, 30 k-points, bands at 4 k-points): 17 s on 16 vCPUs (AMD EPYC).", "Our DFT code, r²SCAN DFPT Γ-point phonons, permittivity and Born charges with their ground state (52 atoms, 12 k-points, further k-points of its own for the field's response): 2.7 min on 16 vCPUs (AMD EPYC).", "pydefect, finite-size charge corrections, 20 runs: 2 to 4 s each on 4 vCPUs, summing to 53 s.", "Its runs, timed or not, include those on the perfect crystal, and any on an element, but not those behind its hull of competing phases."]}}